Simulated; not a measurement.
{"series": "SiF(CH3)3*, on the clean faces of conductors", "what_changes": "the face", "about": "These values are gathered from the members' own records, and the series may have further members that aren't given here. A pair of members is compared in the methods that have both. The methods disagree on it if two put it in opposite orders, each by more than any stated margin, and it's otherwise too close to tell if one is within that margin. Signs are counted likewise. A percentage is null where the mean size is within the margin. Agreement between methods doesn't show that they're right.", "quantities": [{"quantity": "the energy of SiF(CH3)3(g) → SiF(CH3)3*, in eV", "methods_and_checks": ["Plane-wave PAW DFT. rev-vdW-DF2 made the structures and vibrations, from starts that learned potentials proposed, and r²SCAN+rVV10, optB88-vdW and RPBE are single points on those structures. optB88-vdW is close kin to rev-vdW-DF2, so their agreement shows little, and RPBE has no dispersion, so it binds large fragments too weakly. A star marks what is adsorbed. Each fragment is alone in its cell on a clean face, where a film that grows is crowded and rough. Energies are electronic, with no zero-point energy unless they say so. Against 9 binding energies of H, O and small molecules on Ru, Rh and Ir, derived from measurements, the mean absolute error was 0.33 eV (29% of the mean size) in rev-vdW-DF2, 0.49 (43%) in r²SCAN+rVV10, 0.33 (29%) in optB88-vdW and 0.29 (25%) in RPBE. In rev-vdW-DF2, all of them were too strong. RPBE's error is mostly that of NH₃ and two alkanes, which it binds too weakly or not at all. In rev-vdW-DF2, 7 differences between them of over 0.2 eV (0.61 on average) were 25% off, and 100% had the right sign. So rev-vdW-DF2 missed our pass mark (0.2 eV and 25%, with differences under 50% off and 85% right in sign). Trends between faces are barely tested. No measured case had a halogen, a precursor or a large ligand, or was on Mo or a compound."], "members": [{"member": "Ir(111)", "rev-vdW-DF2": -0.41, "r²SCAN+rVV10": -0.54, "optB88-vdW": -0.52, "RPBE": 0.32}, {"member": "Mo(110)", "rev-vdW-DF2": -0.54, "r²SCAN+rVV10": -0.69, "optB88-vdW": -0.65, "RPBE": 0.16}, {"member": "Pt(111)", "rev-vdW-DF2": -0.47, "r²SCAN+rVV10": -0.61, "optB88-vdW": -0.59, "RPBE": 0.31}, {"member": "Ru(0001)", "rev-vdW-DF2": -0.47, "r²SCAN+rVV10": -0.66, "optB88-vdW": -0.58, "RPBE": 0.29}, {"member": "W(110)", "rev-vdW-DF2": -0.54, "r²SCAN+rVV10": -0.7, "optB88-vdW": -0.64, "RPBE": 0.2}], "agreement": {"margin": 0.05, "all methods but RPBE": {"on_each_member's_sign": {"agree": 5, "disagree": 0}, "on_each_pair's_order": {"agree": 5, "disagree": 0, "too_close_to_tell": 5}}, "all methods": {"on_each_member's_sign": {"agree": 0, "disagree": 5}, "on_each_pair's_order": {"agree": 3, "disagree": 0, "too_close_to_tell": 7}}, "r²SCAN+rVV10 against rev-vdW-DF2": {"on_each_member's_sign": {"agree": 5, "disagree": 0}, "on_each_pair's_order": {"agree": 6, "disagree": 0, "too_close_to_tell": 4}, "mean_difference": -0.154, "mean_absolute_difference_as_percent_of_the_mean_size": 31.7, "mean_absolute_difference_in_changes_between_members_as_percent_of_their_mean_size": 42.4}, "optB88-vdW against rev-vdW-DF2": {"on_each_member's_sign": {"agree": 5, "disagree": 0}, "on_each_pair's_order": {"agree": 7, "disagree": 0, "too_close_to_tell": 3}, "mean_difference": -0.11, "mean_absolute_difference_as_percent_of_the_mean_size": 22.6, "mean_absolute_difference_in_changes_between_members_as_percent_of_their_mean_size": 12.1}, "RPBE against rev-vdW-DF2": {"on_each_member's_sign": {"agree": 0, "disagree": 5}, "on_each_pair's_order": {"agree": 6, "disagree": 0, "too_close_to_tell": 4}, "mean_difference": 0.742, "mean_absolute_difference_as_percent_of_the_mean_size": 152.7, "mean_absolute_difference_in_changes_between_members_as_percent_of_their_mean_size": 57.6}}}]}